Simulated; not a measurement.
{"formula": "YPt2Zn4", "space_group": "P4_2/mnm", "property": "relaxed structure and formation energy", "method": {"name": "r²SCAN", "program": "our DFT code", "known_error": "On alloys and other crystals with few anions or none in our tests, it missed measured formation enthalpies by 0.05 eV per atom and volumes by 1.5% on average. Its competing phases and elements may have used any of our builds. Put on one zero, their energies agreed within 0.13 meV per atom in nine of ten, but about one magnetic run in fifty ended in another state."}, "notes": ["A learned potential took the relaxation's first steps, and DFT finished it. No distortion of lower symmetry was looked for, except any that an order of spins or orbitals brings, so the crystal may be unstable against one.", "The values with spin–orbit coupling rest on a further run, with no atom moved. All the others leave it out. In our tests on six compounds, our DFT code and VASP differed by 0.01 eV per atom on average in the coupling's effect on the formation energy.", "The hull is built from a list of measured and predicted phases of these elements, in the same method. Most of those were relaxed by a learned potential and then loosely by DFT, which in a few left the potential's cell as it was.", "In our tests the cohesive energies of 22 transition metals missed by 0.4 eV per atom on average, and a compound carries its elements' errors in proportion.", "The states at the Fermi level are averaged over about 0.1 eV.", "The formation energy is relative to hcp Y (ferromagnetic in r²SCAN, unlike the real metal; the moments lower that metal by about 40 meV per Y atom), fcc Pt and hcp Zn.", "Our list of phases has no other structure of this formula, so none was compared."], "structure": {"cell": {"a": 7.424, "c": 4.248}, "sites": [["Y", "2a", 0, 0, 0], ["Pt", "4f", 0.2848, 0.2848, 0], ["Zn", "8i", 0.1454, 0.5992, 0]], "relaxed_in": "r²SCAN", "before_relaxation": {"source": "a calculated one from the Alexandria database", "space_group": "P4_2/mnm", "cell": {"a": 7.506, "c": 4.294}, "sites": [["Y", "2a", 0, 0, 0], ["Pt", "4f", 0.2866, 0.2866, 0], ["Zn", "8i", 0.1465, 0.6001, 0]]}}, "values": {"formation_energy_eV_per_atom": -0.72, "energy_above_hull_meV_per_atom": 0, "cohesive_energy_eV_per_atom": 3.77, "band_gap_eV": 0.0, "states_at_fermi_level_per_eV_per_atom": 0.33, "unenhanced_sommerfeld_coefficient_mJ_per_K2_per_mol_of_atoms": 0.79, "density_g_per_cm3": 10.5, "volume_Å3_per_atom": 16.73, "magnetic_order": "none", "formation_energy_with_spin_orbit_eV_per_atom": -0.703, "band_gap_with_spin_orbit_eV": 0.0, "states_at_fermi_level_with_spin_orbit_per_eV_per_atom": 0.34, "dimensions_of_bonding": 3, "is_polar": false, "nearest_neighbours_Å": {"Pt–Zn": 2.55, "Y–Pt": 2.99}, "neighbours": {"Y": "6 Pt (2 at 2.99 and 4 at 3.10 Å) and 12 Zn (4 at 3.17 and 8 at 3.46 Å)", "Pt": "6 Zn (2 at 2.55 and 4 at 2.58 Å) and 3 Y (1 at 2.99 and 2 at 3.10 Å)", "Zn": "3 Pt (1 at 2.55 and 2 at 2.58 Å), 6 Zn (1 at 2.61, 1 at 2.68 and 4 at 2.82 Å) and 3 Y (1 at 3.17 and 2 at 3.46 Å) [1 more Pt at 3.31 Å]"}, "lowest_mixture_of_other_formulas": [{"formula": "YPt2Zn3", "space_group": "P6/mmm", "share_of_atoms": 0.701, "formation_energy_eV_per_atom": -0.805, "structure_is_from": "OQMD"}, {"formula": "Y2Pt3Zn14", "space_group": "R-3m", "share_of_atoms": 0.247, "formation_energy_eV_per_atom": -0.488, "structure_is_from": "our own calculations"}, {"formula": "PtZn3", "space_group": "I4/mmm", "share_of_atoms": 0.052, "formation_energy_eV_per_atom": -0.441, "structure_is_from": "the Materials Project"}], "energy_above_that_mixture_meV_per_atom": -12}, "notes_on_the_results": {"notes": ["The relaxed crystal is itself among the listed phases, one from Alexandria.", "No lower state came from starting with parallel spins."]}, "run_times": {"relaxation_and_ground_state": ["The learned potential PET-MAD, first guess at the structure, which DFT may not use (14 atoms): 21 s on 4 vCPUs (AMD EPYC).", "Our DFT code, r²SCAN single point, 3 runs (14 atoms): from 7 s (128 k-points, light settings) to 20 s (54 k-points, spin-polarised) on 4 vCPUs, summing to 42 s.", "Our DFT code, r²SCAN single point, 2 runs (14 atoms): 8 s (384 k-points) and 20 s (128 k-points, spin-polarised, light settings) on 16 vCPUs.", "Our DFT code, r²SCAN relaxation, 2 runs (14 atoms): 19 s (160 k-points, 5 steps) and 26 s (384 k-points, 4 steps) on 4 vCPUs.", "Our DFT code, r²SCAN single point with band energies (14 atoms, 192 k-points, bands at 118 k-points): 58 s on 4 vCPUs (Intel Xeon Platinum 8124M).", "Our DFT code, r²SCAN single point with density of states (14 atoms, 108 k-points, 864-point k-mesh for the density of states): 43 s on 4 vCPUs (Intel Xeon Platinum 8259CL).", "Our DFT code, r²SCAN+SOC single point with density of states (14 atoms, 108 k-points, 864-point k-mesh for the density of states): 24 s on 16 vCPUs (AMD EPYC).", "Together these used 28 vCPU-minutes."]}}